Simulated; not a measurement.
{"material": "amorphous SiO₂/largely crystalline HfO₂ with an oxide layer of 75% Tc and 25% Be", "family": "dipole layers between amorphous silica and largely crystalline hafnia", "design": {"dopant": "Be", "codopant": "Tc", "share": 75}, "added_cations_1e14_per_cm2": {"Be": 1.81, "Tc": 5.44}, "method": "Learned potentials made this structure. NEP89 quenched the two films, and PET-MAD relaxed them, and then, with every mass set to 25 u, melted the middle of the stack at 5000 K, held it at 3200 K for 4.5 ps, cooled it to 1400 K in 9 ps and then to 100 K, and relaxed it. r²SCAN at 500 eV (PAW, Γ point, dipole correction) then relaxed it for up to 12 steps, towards 0.12 eV/Å. Atoms tagged 0 stayed where the potentials put them, and those tagged 2 moved as one body. The undoped stacks' and crystalline oxides' values were calculated beforehand in the DFT code, with the same PAW files. A threshold shift is the vacuum step of a blank, which is the same stack with a layer of HfO₂, less this stack's. In trials with Tc alone, no chain of bonds joined the silica to the hafnia in 8 of 11 cells. The shift of such a cell is that of two separate faces with the oxide between them, and not of a bonded gate stack.", "check_against_measurements": "This method missed its check: for six elements, differences between mean shifts were 0.32 V off, where 0.25 was allowed and predicting no change gives 0.44. That supports a large change's direction, and not its size. The other quantities are unchecked. No measured shift was compared for Be. No measured shift was compared for Tc.", "limits": "There is no silicon channel, gate metal or fixed charge, and the layer was put at the interface by hand. The potentials have no explicit long-range electrostatics. PET-MAD's energies favour large dipoles more than r²SCAN's do, so it probably exaggerates differences between layers. The slab's free faces can set its gap. The melt's height is fixed by an assumed volume for each oxide, which the added thickness mostly repeats.", "note": "This is one small glass. Its step scatters from glass to glass by 0.6 to 1.2 V, depending on the layer, so only the mean of many is a prediction. A state's shares are as the DFT code divides it among the atoms, and another division would give other shares.", "zero_of_the_shifts": "The blank only adds HfO₂ to HfO₂, which should shift nothing, yet its vacuum step lies 0.26 ± 0.05 V from that of the stack with no layer, for an unknown cause. So the zero of these shifts is unsure by about that much, and those from the blank were mostly more negative than the measured ones.", "r2SCAN": {"vacuum_step_hafnia_less_silica_eV": -2.227, "slab_gap_eV": 1.567, "highest_filled_state_shares": {"O": 0.95, "Si": 0.0, "Hf": 0.04, "Tc": 0.0, "Be": 0.0}, "lowest_empty_state_shares": {"O": 0.49, "Si": 0.0, "Hf": 0.01, "Tc": 0.48, "Be": 0.01}, "threshold_shift_V": 0.567, "largest_force_left_eV_per_angstrom": 0.519, "dopants": {"Be": {"effective_coordination_number": 3.79, "oxygen_bond_angstrom": 1.627, "share_of_its_oxygens_on_Si": 0.0, "share_of_its_oxygens_on_Hf": 0.75}, "Tc": {"effective_coordination_number": 3.9, "oxygen_bond_angstrom": 1.711, "share_of_its_oxygens_on_Si": 0.0, "share_of_its_oxygens_on_Hf": 0.38}}, "Si_O_Si_bridges": 48, "oxygens_on_one_Si": 0, "O_O_bonds": 0}, "structure_from_the_learned_potentials": {"cell_angstrom": [10.5, 10.5, 31.0], "elements": "O O O O O O Si O O O O Si O Si O O O O O O Si Si O O O Si O O Si Si O O Si O O O Si Si O O O Si O Si O Si O O O O O Si Si Si O O Si Si O Si O Si O Si O O O Si O O O Si O Hf Hf O O Hf O Hf Hf O O Hf O O Hf O O O O O Hf Hf Hf O O O O O O Hf O Hf O O O Hf O Hf O Hf Hf Hf O O Hf O O O O O O Hf O O O O O O O O Hf O O O Hf Hf O O Hf Hf O O Tc O O O Tc O O O O O O O O Be O Tc O O Be O O O Tc O O O Tc Tc O O O", "tags": "0111001010010010101010111001010000101100101101000110011100100100110111011222112211222222211111112221222212221112211111212111122211211221212221111111111111111111111111111111111", "positions_angstrom": [[5.513, 0.102, 5.408], [9.749, 0.66, 9.753], [0.066, 6.375, 11.985], [6.262, 7.046, 10.132], [1.048, 9.253, 6.172], [4.401, 6.578, 8.296], [4.317, 3.552, 9.504], [0.268, 1.223, 5.367], [5.734, 1.027, 12.353], [9.171, 1.807, 7.353], [7.974, 6.078, 5.239], [4.494, 2.033, 12.068], [6.774, 4.021, 6.217], [9.333, 6.546, 7.98], [8.198, 0.231, 11.856], [2.059, 8.61, 8.485], [9.732, 8.787, 11.034], [5.366, 3.629, 8.299], [9.369, 6.633, 9.599], [2.837, 3.448, 8.858], [5.133, 7.685, 9.199], [8.251, 4.642, 6.017], [4.429, 4.852, 10.472], [8.042, 6.915, 11.956], [4.559, 3.558, 12.729], [6.03, 10.327, 8.422], [4.247, 4.987, 6.254], [6.404, 0.081, 9.966], [10.263, 1.562, 8.506], [2.542, 8.788, 10.004], [8.074, 7.434, 7.426], [4.642, 2.486, 6.0], [9.298, 1.867, 5.733], [9.106, 3.44, 5.295], [0.389, 0.454, 12.128], [2.879, 0.58, 5.907], [6.627, 10.403, 11.583], [1.576, 6.133, 11.431], [4.71, 0.629, 7.881], [7.489, 8.835, 5.312], [3.132, 1.227, 12.514], [4.408, 0.924, 6.291], [1.909, 7.61, 10.885], [1.837, 0.957, 11.558], [7.22, 0.104, 7.368], [4.329, 5.066, 12.08], [5.75, 8.758, 8.185], [9.016, 5.047, 7.407], [2.831, 7.26, 6.351], [1.606, 2.436, 10.946], [2.234, 10.285, 10.502], [1.318, 0.357, 6.287], [1.547, 7.996, 7.078], [1.488, 3.511, 9.752], [2.808, 5.628, 12.397], [1.386, 5.025, 10.269], [7.268, 7.373, 5.992], [4.265, 6.544, 6.674], [6.272, 8.867, 12.048], [5.257, 3.793, 6.686], [1.049, 0.831, 7.824], [6.479, 7.273, 11.725], [5.643, 7.14, 6.032], [7.098, 10.354, 5.757], [4.538, 2.266, 10.458], [4.128, 8.532, 10.136], [0.276, 7.023, 7.36], [9.646, 10.402, 11.205], [5.458, 6.204, 12.473], [0.182, 3.069, 8.938], [8.124, 0.929, 5.095], [9.424, 7.187, 11.14], [1.64, 1.439, 20.783], [0.423, 1.803, 25.474], [0.424, 7.058, 25.473], [5.676, 2.956, 25.896], [7.908, 5.927, 19.789], [0.462, 10.472, 21.679], [9.177, 8.207, 25.897], [9.174, 9.643, 24.369], [0.358, 6.888, 21.724], [5.24, 7.393, 15.109], [2.168, 8.205, 25.899], [7.423, 7.059, 25.478], [7.423, 0.554, 23.888], [3.923, 0.553, 23.886], [2.174, 4.392, 24.376], [5.674, 8.207, 25.905], [9.174, 5.765, 25.846], [3.934, 8.18, 17.744], [4.644, 1.916, 21.467], [1.912, 6.826, 19.024], [4.186, 6.703, 21.947], [9.108, 2.672, 17.79], [7.483, 8.66, 21.759], [8.812, 7.101, 21.963], [7.427, 3.28, 24.081], [3.924, 5.805, 23.891], [0.427, 5.796, 23.893], [9.84, 4.635, 17.602], [0.425, 3.27, 24.084], [3.923, 7.056, 25.477], [5.671, 0.516, 25.843], [2.172, 9.641, 24.368], [6.084, 6.54, 17.708], [0.423, 8.52, 24.074], [2.176, 5.763, 25.847], [5.675, 4.396, 24.372], [8.194, 1.813, 16.182], [4.04, 0.093, 21.679], [9.092, 9.838, 22.348], [5.673, 9.644, 24.373], [9.177, 4.394, 24.375], [7.452, 5.354, 21.634], [3.997, 5.59, 20.409], [9.69, 1.73, 21.502], [1.208, 4.843, 18.478], [1.948, 9.613, 18.795], [2.172, 2.952, 25.904], [4.631, 0.064, 19.504], [3.924, 3.279, 24.087], [2.271, 9.901, 22.33], [2.151, 3.969, 22.231], [3.855, 3.734, 21.156], [5.25, 2.768, 18.958], [9.172, 0.513, 25.841], [3.924, 8.527, 24.088], [0.423, 0.546, 23.889], [5.458, 4.695, 22.277], [7.377, 10.136, 20.468], [7.422, 5.806, 23.893], [7.423, 5.635, 15.654], [8.074, 5.783, 17.903], [9.174, 2.955, 25.901], [5.672, 5.765, 25.846], [5.642, 9.64, 22.318], [7.424, 1.81, 25.47], [0.376, 3.44, 21.307], [7.423, 8.527, 24.086], [2.172, 0.511, 25.84], [3.922, 1.806, 25.472], [7.787, 1.424, 21.178], [2.238, 7.0, 22.236], [7.129, 3.37, 20.805], [2.905, 8.262, 19.06], [1.427, 6.122, 16.667], [2.741, 1.523, 18.19], [7.917, 9.573, 16.949], [4.465, 1.328, 18.33], [6.195, 7.108, 21.654], [0.41, 5.314, 20.37], [2.014, 3.663, 16.854], [3.813, 8.461, 20.603], [2.661, 1.287, 15.377], [1.015, 8.817, 16.103], [2.51, 3.62, 19.583], [4.705, 4.801, 15.906], [6.919, 3.104, 19.253], [9.395, 10.147, 14.702], [8.041, 0.097, 15.607], [0.251, 2.91, 19.193], [0.209, 1.548, 16.84], [1.746, 2.187, 19.405], [8.002, 1.787, 19.182], [5.144, 0.875, 16.879], [9.275, 4.382, 22.23], [1.442, 2.329, 15.855], [10.167, 6.946, 14.648], [6.676, 10.393, 14.648], [9.43, 7.307, 17.343], [5.779, 6.095, 16.019], [0.256, 7.323, 16.165], [0.404, 8.659, 20.854], [7.439, 3.883, 17.99], [0.703, 2.947, 14.482]]}, "structure_after_r2SCAN": {"cell_angstrom": [10.5, 10.5, 31.0], "elements": "O O O O O O Si O O O O Si O Si O O O O O O Si Si O O O Si O O Si Si O O Si O O O Si Si O O O Si O Si O Si O O O O O Si Si Si O O Si Si O Si O Si O Si O O O Si O O O Si O Hf Hf O O Hf O Hf Hf O O Hf O O Hf O O O O O Hf Hf Hf O O O O O O Hf O Hf O O O Hf O Hf O Hf Hf Hf O O Hf O O O O O O Hf O O O O O O O O Hf O O O Hf Hf O O Hf Hf O O Tc O O O Tc O O O O O O O O Be O Tc O O Be O O O Tc O O O Tc Tc O O O", "tags": "0111001010010010101010111001010000101100101101000110011100100100110111011222112211222222211111112221222212221112211111212111122211211221212221111111111111111111111111111111111", "positions_angstrom": [[5.513, 0.102, 5.408], [9.75, 0.654, 9.748], [0.068, 6.383, 12.009], [6.265, 7.048, 10.135], [1.048, 9.253, 6.172], [4.401, 6.578, 8.296], [4.318, 3.545, 9.505], [0.268, 1.223, 5.367], [5.746, 1.018, 12.373], [9.171, 1.807, 7.353], [7.974, 6.078, 5.239], [4.504, 2.027, 12.076], [6.774, 4.021, 6.217], [9.333, 6.546, 7.98], [8.211, 0.223, 11.86], [2.059, 8.61, 8.485], [9.739, 8.783, 11.028], [5.366, 3.629, 8.299], [9.379, 6.624, 9.601], [2.837, 3.448, 8.858], [5.136, 7.684, 9.197], [8.251, 4.642, 6.017], [4.433, 4.842, 10.478], [8.049, 6.908, 11.949], [4.569, 3.554, 12.732], [6.03, 10.327, 8.422], [4.247, 4.987, 6.254], [6.407, 0.081, 9.968], [10.263, 1.562, 8.506], [2.546, 8.773, 10.002], [8.074, 7.434, 7.426], [4.642, 2.486, 6.0], [9.298, 1.867, 5.733], [9.106, 3.44, 5.295], [0.391, 0.45, 12.129], [2.879, 0.58, 5.907], [6.639, 10.402, 11.581], [1.578, 6.128, 11.446], [4.71, 0.629, 7.881], [7.489, 8.835, 5.312], [3.136, 1.224, 12.527], [4.408, 0.924, 6.291], [1.906, 7.595, 10.876], [1.846, 0.943, 11.558], [7.22, 0.104, 7.368], [4.336, 5.064, 12.082], [5.75, 8.758, 8.185], [9.016, 5.047, 7.407], [2.831, 7.26, 6.351], [1.622, 2.418, 10.946], [2.242, 10.268, 10.512], [1.318, 0.357, 6.287], [1.547, 7.996, 7.078], [1.49, 3.502, 9.759], [2.819, 5.63, 12.403], [1.376, 5.004, 10.303], [7.268, 7.373, 5.992], [4.265, 6.544, 6.674], [6.282, 8.87, 12.056], [5.257, 3.793, 6.686], [1.049, 0.831, 7.824], [6.485, 7.274, 11.725], [5.643, 7.14, 6.032], [7.098, 10.354, 5.757], [4.541, 2.259, 10.466], [4.13, 8.52, 10.143], [0.276, 7.023, 7.36], [9.652, 10.396, 11.196], [5.458, 6.212, 12.477], [0.182, 3.063, 8.95], [8.124, 0.929, 5.095], [9.434, 7.183, 11.138], [2.416, 1.006, 21.244], [1.299, 1.288, 25.998], [1.3, 6.543, 25.996], [6.552, 2.441, 26.42], [8.628, 5.578, 20.238], [1.313, 10.01, 22.19], [10.053, 7.693, 26.421], [10.05, 9.128, 24.892], [1.243, 6.445, 22.306], [7.093, 7.144, 14.919], [3.044, 7.691, 26.422], [8.299, 6.544, 26.001], [8.299, 0.039, 24.412], [4.799, 0.039, 24.41], [3.05, 3.877, 24.899], [6.55, 7.692, 26.429], [10.05, 5.25, 26.37], [4.902, 7.736, 18.339], [5.538, 1.43, 21.918], [2.887, 6.383, 19.633], [5.077, 6.22, 22.506], [9.997, 2.364, 18.167], [8.366, 8.221, 22.258], [9.67, 6.614, 22.438], [8.303, 2.765, 24.605], [4.8, 5.29, 24.414], [1.303, 5.282, 24.417], [10.695, 4.364, 18.181], [1.301, 2.756, 24.607], [4.799, 6.541, 26.001], [6.547, 0.001, 26.366], [3.048, 9.126, 24.891], [7.078, 6.184, 17.638], [1.3, 8.006, 24.598], [3.052, 5.249, 26.371], [6.551, 3.882, 24.895], [9.074, 1.307, 16.702], [4.927, -0.39, 22.21], [9.997, 9.292, 22.88], [6.549, 9.129, 24.897], [10.053, 3.879, 24.898], [8.314, 4.914, 22.116], [4.89, 5.108, 20.965], [10.502, 1.26, 21.997], [2.047, 4.508, 19.046], [2.855, 9.164, 19.368], [3.048, 2.438, 26.428], [5.395, -0.367, 19.962], [4.8, 2.764, 24.61], [3.136, 9.475, 22.841], [3.014, 3.461, 22.775], [4.716, 3.256, 21.693], [6.115, 2.243, 19.305], [10.048, -0.002, 26.365], [4.8, 8.012, 24.612], [1.299, 0.032, 24.413], [6.341, 4.195, 22.811], [8.241, 9.719, 20.972], [8.298, 5.291, 24.417], [8.667, 5.002, 15.889], [8.88, 5.433, 18.365], [10.05, 2.44, 26.424], [6.548, 5.25, 26.369], [6.521, 9.172, 22.841], [8.3, 1.295, 25.994], [1.248, 2.962, 21.798], [8.299, 8.013, 24.61], [3.048, -0.004, 26.363], [4.799, 1.291, 25.995], [8.625, 1.062, 21.508], [3.132, 6.563, 22.784], [7.932, 2.999, 21.154], [3.842, 7.837, 19.623], [2.096, 5.957, 17.312], [3.515, 1.154, 18.627], [8.131, 9.154, 17.116], [5.22, 0.851, 18.741], [7.066, 6.658, 22.246], [1.281, 4.878, 20.944], [3.181, 3.616, 17.477], [4.743, 8.015, 21.171], [3.689, 1.579, 15.59], [1.729, 8.692, 16.852], [3.313, 3.181, 20.175], [5.868, 4.738, 15.449], [7.781, 2.695, 19.606], [9.954, 9.617, 15.107], [8.605, -0.258, 15.91], [1.098, 2.499, 19.608], [1.149, 1.833, 16.865], [2.569, 1.786, 19.882], [8.9, 1.406, 19.562], [5.804, 0.323, 17.284], [10.113, 3.876, 22.728], [2.529, 2.643, 16.148], [11.255, 6.882, 15.029], [7.355, 10.462, 14.818], [10.039, 7.037, 17.621], [7.121, 5.776, 15.892], [1.028, 7.175, 16.65], [1.292, 8.185, 21.38], [8.298, 3.506, 18.373], [2.028, 3.606, 14.89]]}, "run_times": ["melt and quench of 2 cells with the learned potential PET-MAD, 64 runs (175 atoms): 2,237 to 7,540 s each on 4 vCPUs (AMD EPYC, Intel Xeon).", "r²SCAN relaxation, 126 runs (175 atoms): 213 to 1,659 s each on 16 vCPUs (AMD EPYC, Intel Xeon).", "HSE06 single point, 3 runs (175 atoms): 982 to 1,616 s each on 16 vCPUs (AMD EPYC, Intel Xeon)."]}